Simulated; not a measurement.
{"formula": "CuAlBr4", "space_group": "P-42c", "property": "point defect", "of": {"defect": "Ti on Al's site"}, "method": {"name": "HSE06 supercell at one k-point, with the atoms held where r²SCAN+rVV10 left them after a search in PBEsol, and corrected for its size", "program": "VASP 6.6.1, with our DFT code for the band gap and the permittivities, and pydefect 0.10.1 for the correction", "known_error": "Twelve levels of V to Ni in five semiconductors, none an oxide or halide, lay 0.2 eV too near the valence band on average and up to 0.75."}, "notes": ["Charges from +1 to −1 were calculated, in a supercell of 48 atoms whose images lie 11.2 Å apart. There, at one mean-value k-point, away from Γ, VASP relaxed eleven defect structures with PBEsol, and then, with r²SCAN+rVV10, the best at each charge that the defect held. A relaxation stops, often at its first step in the second functional, once it is predicted to gain under 4 meV more in the first or 8 meV in the second, and that gain is counted. One that runs out of steps may have up to 50 meV left. The size correction (after Kumagai and Oba) uses a static permittivity of 4.6 to 5.6 by axis.", "Where Ti has a partly filled d or f shell, its levels are less sure, since its structures and spins come from semilocal functionals, and a hybrid too can misplace such a shell.", "Each charge's spin was chosen at a k-point that splits degenerate levels, and in PBEsol unless another came close there, so a higher one may be the true one. Only the nearest neighbours are listed, so longer bonds may be left out.", "The remaining notes are on the crystal's structure and ground state.", "r²SCAN+rVV10 puts Cu's and Ag's filled d levels too high, so such a compound's gap is typically 1 to 2 eV too narrow, and can close."], "caution": "Some of these results are doubtful; see the notes after them.", "structure": {"cell": {"a": 5.617, "c": 10.573}, "sites": [["Cu", "2e", 0, 0, 0], ["Al", "2b", 0.5, 0, 0.25], ["Br", "8n", 0.2479, 0.265, 0.6267]], "relaxed_in": "r²SCAN+rVV10", "starting_structure": "a measured one from the Crystallography Open Database"}, "values": {"host_band_gap_eV": 3.99, "stable_charges": [1, 0, -1], "transition_levels": [{"charges": "+1/0", "above_valence_band_eV": 0.64, "below_conduction_band_eV": 3.35}, {"charges": "0/-1", "above_valence_band_eV": 2.76, "below_conduction_band_eV": 1.23}]}, "ground_state": {"method": "r²SCAN+rVV10", "program": "our DFT code", "energy_above_hull_meV_per_atom": 0, "magnetic_order": "none"}, "notes_on_the_results": {"notes": ["VASP then ran HSE06 on three of the defect's structures and on the perfect cell, with the atoms held. Those are the states that were stable in r²SCAN or might become so, with any other spin that lay lowest in PBEsol but that neither of the two could hold, and the hybrid hasn't tested any other charge. The valence-band top is the perfect cell's highest level, moved by r²SCAN's step from its k-point to the true top, and the gap of 4.0 eV is HSE06's by our DFT code.", "As the Fermi level rises through the gap, the defect's charge goes from +1 to 0, then −1. (+1/0) lies 0.64 eV above the valence-band top and 3.35 eV below the conduction-band bottom. (0/−1) lies 2.76 eV above the valence-band top and 1.23 eV below the conduction-band bottom.", "Counting from the valence-band top, the study from r²SCAN+rVV10's energies, in the same gap, has (+1/0) at 1.32 eV; (0/−1) at 2.96 eV.", "At a charge of +1, it has 4 Br at 2.38 Å, where Al had 4 Br at 2.32 Å. At a charge of 0, with one unpaired electron and 95% of the atoms' spin on one Ti, it has 4 Br at 2.43 Å, where Al had 4 Br at 2.32 Å. At a charge of −1, with two unpaired electrons and 99% of the atoms' spin on one Ti, it has 4 Br at 2.55 Å, where Al had 4 Br at 2.32 Å.", "HSE06 often makes so wide a gap too narrow, by a few tenths of an eV or, in the widest, by over 2 eV, so levels may lie further from one edge or both than is given, and one just inside the true gap may be missed."]}, "run_times": {"this_property": ["Our DFT code, r²SCAN single point, 2 runs (12 atoms): 8 s (36 k-points) and 15 s (128 k-points) on 4 vCPUs (AMD EPYC).", "Our DFT code, r²SCAN single point with band energies, 3 runs (12 atoms): from 6 s (36 k-points, bands at 6 k-points) to 17 s (36 k-points, bands at 43 k-points) on 4 vCPUs (AMD EPYC), summing to 37 s.", "Our DFT code, HSE06 single point with band energies (12 atoms, 32 k-points, bands at 1 k-point): 52 s on 16 vCPUs (AMD EPYC).", "Our DFT code, r²SCAN DFPT Γ-point phonons, permittivity and Born charges with their ground state (12 atoms, 75 k-points, further k-points of its own for the field's response): 38 s on 16 vCPUs (AMD EPYC).", "pydefect, finite-size charge corrections, 13 runs: 1 to 2 s each on 4 vCPUs (AMD EPYC), summing to 23 s.", "Its runs, timed or not, include those on the perfect crystal, and the semilocal search for the defect's structures."]}}